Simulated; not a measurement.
{"formula": "MnSiO3", "space_group": "Pbcn", "property": "phonon spectrum", "method": {"name": "harmonic phonons by finite displacements in r²SCAN+U", "program": "The DFT code for the forces and phonopy 4.13 for the interpolation, with our own scripts for the force constants and sums", "known_error": "In our tests of r²SCAN on magnetic insulators, mostly with a U, the highest optical frequency at Γ, without any longitudinal shift, was typically 1% from the measured one and at worst 35% (17 crystals), and the entropy, which lacks the spins' part, up to 22% too low (4)."}, "notes": ["The force constants are from frozen waves at 8 distinct wavevectors, on a superlattice that is at least 10 Å across.", "The LO–TO splitting is from Born charges and ε∞ found by perturbation theory with PBEsol+U, on the crystal as relaxed in PBEsol+U, with a U of 3.9 eV on Mn, so the longitudinal modes and the highest frequency are less sure than the rest.", "The sums over the modes are given whether or not the crystal survives to each temperature, and leave out anharmonicity, thermal expansion and the spins' part.", "An instability between the calculated wavevectors could be missed, as could a weak one to a uniform strain.", "The Debye temperature is that of a Debye spectrum with the same mean frequency, and can lie far from the usual one, which rests on the sound waves.", "The dispersion's lines are in the reciprocal axes of the conventional cell, and run from Γ up to the wave that doubles the primitive cell. A point with * is interpolated, which is least sure for the lowest branches, and can make a real mode imaginary. At ζ = 0 the longitudinal modes have their shift for that direction. Only the lowest and the highest modes are listed, and … stands for the rest.", "Wavevectors q are in the reciprocal axes of the conventional cell.", "The remaining notes are on the crystal's structure and ground state.", "In our tests on oxides of divalent Mn or Ni, the gap in r²SCAN with a U was mostly too narrow, by up to 1.8 eV.", "r²SCAN+U can choose the wrong magnetic order, or give one to a crystal that really has none."], "caution": "The crystal's structure or ground state is in some doubt; see the notes after the results.", "values": {"has_imaginary_modes": false, "highest_frequency_cm-1": 1106, "optical_frequencies_at_gamma_cm-1": [34, 54, 66, 77, 83, 103, 109, 110, 111, 111, 117, 119, 124, 127, 129, 131, 132, 141, 142, 154, 164, 165, 167, 179, 184, 194, 202, 207, 208, 218, 227, 230, 233, 238, 242, 249, 252, 253, 254, 257, 261, 272, 276, 279, 291, 293, 298, 302, 306, 320, 329, 330, 334, 335, 335, 353, 355, 370, 372, 387, 400, 405, 407, 408, 409, 438, 443, 447, 452, 458, 458, 468, 468, 475, 485, 493, 495, 501, 501, 501, 509, 516, 519, 526, 535, 603, 619, 640, 641, 713, 722, 731, 741, 869, 870, 884, 898, 923, 923, 948, 950, 951, 951, 969, 974, 987, 987, 990, 992, 995, 1002, 1022, 1024, 1026, 1033, 1055, 1106], "frequencies_at_zone_boundary_cm-1": {"q = (1/2, 0, 0)": [39, 39, 52, 52, 69, 69, 88, 88, 98, 98, 107, 107, 108, 108, 121, 121, 132, 132, 132, 132, 141, 141, 155, 155, 168, 168, 192, 192, 192, 192, 211, 211, 221, 221, 226, 226, 236, 236, 246, 246, 251, 251, 272, 272, 277, 277, 285, 285, 296, 296, 317, 317, 329, 329, 336, 336, 346, 346, 349, 349, 372, 372, 396, 396, 404, 404, 409, 409, 436, 436, 451, 451, 461, 461, 465, 465, 486, 486, 495, 495, 495, 495, 501, 501, 523, 523, 530, 530, 621, 621, 640, 640, 716, 716, 737, 737, 876, 876, 881, 881, 939, 939, 949, 949, 957, 957, 981, 981, 984, 984, 992, 992, 1002, 1002, 1025, 1025, 1047, 1047, 1098, 1098], "q = (0, 1/2, 0)": [45, 45, 58, 58, 81, 81, 85, 85, 86, 86, 102, 102, 121, 121, 128, 128, 128, 128, 136, 136, 141, 141, 154, 154, 170, 170, 173, 173, 183, 183, 211, 211, 224, 224, 238, 238, 241, 241, 244, 244, 261, 261, 266, 266, 282, 282, 286, 286, 302, 302, 307, 307, 316, 316, 333, 333, 335, 335, 355, 355, 378, 378, 381, 381, 407, 407, 413, 413, 440, 440, 451, 451, 464, 464, 476, 476, 488, 488, 496, 496, 506, 506, 512, 512, 512, 512, 533, 533, 611, 611, 640, 640, 718, 718, 736, 736, 876, 876, 898, 898, 923, 923, 950, 950, 950, 950, 976, 976, 982, 982, 994, 994, 997, 997, 1031, 1031, 1038, 1038, 1106, 1106], "q = (1/2, 1/2, 0)": [52, 52, 65, 65, 75, 75, 80, 80, 88, 88, 99, 99, 119, 119, 120, 120, 136, 136, 147, 147, 151, 151, 157, 157, 171, 171, 176, 176, 186, 186, 206, 206, 223, 223, 226, 226, 237, 237, 244, 244, 252, 252, 268, 268, 273, 273, 290, 290, 298, 298, 302, 302, 328, 328, 337, 337, 345, 345, 346, 346, 371, 371, 383, 383, 408, 408, 417, 417, 440, 440, 454, 454, 465, 465, 466, 466, 489, 489, 496, 496, 496, 496, 505, 505, 521, 521, 531, 531, 615, 615, 640, 640, 718, 718, 736, 736, 878, 878, 881, 881, 939, 939, 950, 950, 958, 958, 972, 972, 980, 980, 992, 992, 1013, 1013, 1024, 1024, 1039, 1039, 1100, 1100], "q = (0, 1/2, 1/2)": [71, 71, 71, 71, 101, 101, 101, 101, 121, 121, 121, 121, 135, 135, 135, 135, 149, 149, 149, 149, 171, 171, 171, 171, 188, 188, 188, 188, 211, 211, 211, 211, 234, 234, 234, 234, 253, 253, 253, 253, 275, 275, 275, 275, 281, 281, 281, 281, 297, 297, 297, 297, 302, 302, 302, 302, 363, 363, 363, 363, 378, 378, 378, 378, 404, 404, 404, 404, 421, 421, 421, 421, 461, 461, 461, 461, 483, 483, 483, 483, 528, 528, 528, 528, 545, 545, 545, 545, 643, 643, 643, 643, 674, 674, 674, 674, 892, 892, 892, 892, 922, 922, 922, 922, 972, 972, 972, 972, 1010, 1010, 1010, 1010, 1030, 1030, 1030, 1030, 1051, 1051, 1051, 1051], "q = (1/2, 1/2, 1/2)": [76, 76, 76, 76, 101, 101, 101, 101, 110, 110, 110, 110, 132, 132, 132, 132, 148, 148, 148, 148, 175, 175, 175, 175, 194, 194, 194, 194, 213, 213, 213, 213, 237, 237, 237, 237, 258, 258, 258, 258, 266, 266, 266, 266, 278, 278, 278, 278, 294, 294, 294, 294, 306, 306, 306, 306, 362, 362, 362, 362, 377, 377, 377, 377, 407, 407, 407, 407, 416, 416, 416, 416, 466, 466, 466, 466, 481, 481, 481, 481, 531, 531, 531, 531, 540, 540, 540, 540, 644, 644, 644, 644, 672, 672, 672, 672, 900, 900, 900, 900, 911, 911, 911, 911, 985, 985, 985, 985, 1000, 1000, 1000, 1000, 1037, 1037, 1037, 1037, 1046, 1046, 1046, 1046], "q = (1/2, 0, 1/2)": [86, 86, 86, 86, 96, 96, 96, 96, 115, 115, 115, 115, 129, 129, 129, 129, 161, 161, 161, 161, 169, 169, 169, 169, 186, 186, 186, 186, 215, 215, 215, 215, 240, 240, 240, 240, 257, 257, 257, 257, 265, 265, 265, 265, 277, 277, 277, 277, 296, 296, 296, 296, 305, 305, 305, 305, 359, 359, 359, 359, 379, 379, 379, 379, 405, 405, 405, 405, 422, 422, 422, 422, 458, 458, 458, 458, 486, 486, 486, 486, 529, 529, 529, 529, 547, 547, 547, 547, 640, 640, 640, 640, 673, 673, 673, 673, 900, 900, 900, 900, 912, 912, 912, 912, 982, 982, 982, 982, 1002, 1002, 1002, 1002, 1034, 1034, 1034, 1034, 1050, 1050, 1050, 1050], "q = (0, 0, 1/2)": [87, 87, 96, 96, 98, 98, 101, 101, 109, 109, 124, 124, 129, 129, 131, 131, 146, 146, 160, 160, 167, 167, 170, 170, 174, 174, 191, 191, 206, 206, 228, 228, 235, 235, 239, 239, 243, 243, 254, 254, 271, 271, 275, 275, 283, 283, 286, 286, 297, 297, 297, 297, 299, 299, 304, 304, 349, 349, 371, 371, 372, 372, 388, 388, 402, 402, 407, 407, 424, 424, 425, 425, 443, 443, 464, 464, 471, 471, 500, 500, 524, 524, 531, 531, 535, 535, 560, 560, 630, 630, 652, 652, 674, 674, 676, 676, 887, 887, 898, 898, 916, 916, 930, 930, 967, 967, 979, 979, 996, 996, 1017, 1017, 1031, 1031, 1031, 1031, 1043, 1043, 1060, 1060]}, "dispersion_cm-1": {"(ζ, 0, 0)": {"ζ = 0": [0, 0, 0, 36, 54, 66, 77, 83, 103, 110, 110, 111, 111, 117, 119, 124, 127, 131, 131, "…", 1026, 1033, 1055, 1080, 1106], "ζ = 1/4*": [27, 30, 37, 56, 57, 64, 81, 83, 101, 102, 107, 107, 111, 115, 117, "…", 1026, 1039, 1052, 1087, 1105], "ζ = 1/2": [39, 39, 52, 52, 69, 69, 88, 88, 98, 98, 107, 107, 108, 108, 121, 121, 131, 131, 132, 132, 141, 141, 155, 155, 168, 168, 192, 192, 192, 192, "…", 992, 992, 1002, 1002, 1025, 1025, 1047, 1047, 1098, 1098]}, "(0, ζ, 0)": {"ζ = 0": [0, 0, 0, 34, 54, 66, 77, 83, 103, 109, 110, 111, 111, 117, 119, 124, 127, 129, "…", 1026, 1033, 1055, 1101, 1106], "ζ = 1/4*": [32, 34, 40, 47, 61, 68, 79, 83, 99, 104, 106, 112, 118, 120, 122, "…", 1028, 1033, 1050, 1103, 1106], "ζ = 1/2": [45, 45, 58, 58, 81, 81, 85, 85, 86, 86, 102, 102, 121, 121, 128, 128, 128, 128, 136, 136, 141, 141, 154, 154, 170, 170, 173, 173, 183, 183, "…", 994, 994, 997, 997, 1031, 1031, 1038, 1038, 1106, 1106]}, "(0, 0, ζ)": {"ζ = 0": [0, 0, 0, 34, 54, 66, 77, 83, 103, 109, 110, 111, 111, 117, 121, 124, 127, 129, "…", 1026, 1033, 1055, 1062, 1106], "ζ = 1/4*": [55, 56, 69, 83, 96, 103, 104, 104, 108, 114, 117, 119, 121, 124, 128, "…", 1035, 1040, 1041, 1065, 1081], "ζ = 1/2": [87, 87, 96, 96, 98, 98, 101, 101, 109, 109, 124, 124, 129, 129, 131, 131, 146, 146, 160, 160, 167, 167, 170, 170, 174, 174, 191, 191, 206, 206, "…", 1017, 1017, 1031, 1031, 1031, 1031, 1043, 1043, 1060, 1060]}}, "density_of_states": {"bin_width_cm-1": 100, "percent_of_modes": [6, 18, 18, 12, 12, 7, 5, 2, 3, 9, 8, 0]}, "mean_frequency_cm-1": 450, "mean_frequency_by_element_cm-1": {"Mn": 189, "Si": 584, "O": 493}, "debye_temperature_of_the_mean_frequency_K": 864, "widest_gap_cm-1": 128, "branch_groups": [{"branches": 88, "range_cm-1": [0, 573], "kinetic_energy_percent": {"O": 59, "Mn": 27, "Si": 14}}, {"branches": 8, "range_cm-1": [603, 741], "kinetic_energy_percent": {"Si": 55, "O": 44}}, {"branches": 24, "range_cm-1": [869, 1106], "kinetic_energy_percent": {"O": 70, "Si": 30}}], "zero_point_energy_meV_per_atom": 83.7, "vibrational_free_energy_meV_per_atom": {"50 K": 84, "100 K": 82, "200 K": 74, "298 K": 60, "600 K": -18, "1000 K": -173}, "vibrational_entropy_J_per_K_mol_atoms": {"50 K": 1.1, "100 K": 4.2, "200 K": 11.2, "298 K": 17.3, "600 K": 31.1, "1000 K": 42.9}, "isochoric_heat_capacity_J_per_K_mol_atoms": {"50 K": 2.5, "100 K": 7.0, "200 K": 13.3, "298 K": 17.1, "600 K": 22.0, "1000 K": 23.8}, "isochoric_specific_heat_at_298_K_J_per_g_K": 0.651, "mean_on_site_force_constant_N_per_m": {"Mn": 148, "Si": 724, "O": 315}, "rms_displacement_along_one_axis_at_298_K_Å": {"Mn": 0.089, "Si": 0.073, "O": 0.099}, "rms_displacement_along_one_axis_at_0_K_Å": {"Mn": 0.046, "Si": 0.042, "O": 0.059}, "rms_displacement_by_axis_at_298_K_Å": {"Mn": {"a": 0.093, "b": 0.093, "c": 0.08}, "Si": {"a": 0.068, "b": 0.083, "c": 0.067}, "O": {"a": 0.089, "b": 0.113, "c": 0.093}}}, "measured": ["Measured on MnSiO3 (P-1): heat capacity 86.4 J/(mol K), or 17.3 J/(K·mol of atoms) (298 K).", "Measured on MnSiO3 (pyroxmangite, P-1): heat capacity 86.63 J/(mol K), or 17.33 J/(K·mol of atoms) (298 K).", "Measured on MnSiO3 (α): heat capacity 86.4 J/(mol K), or 17.3 J/(K·mol of atoms) (298 K).", "Measured on MnSiO3 (rhodonite, P-1): standard entropy 102.5 J/(mol K) (298.15 K).", "Measured on MnSiO3 (P-1): standard entropy 102.5 J/(mol K) (298 K).", "Measured on MnSiO3 (rhodonite, P-1): standard entropy 100.5 J/(mol K), or 20.1 J/(K·mol of atoms) (298.15 K)."], "structure": {"cell": {"a": 9.442, "b": 9.155, "c": 5.395}, "sites": [["Mn", "4c", 0, 0.1007, 0.25], ["Mn", "4c", 0, 0.7361, 0.25], ["Si", "8d", 0.2057, 0.4127, 0.0856], ["O", "8d", 0.123, 0.0914, 0.587], ["O", "8d", 0.1271, 0.258, 0.0656], ["O", "8d", 0.1504, 0.4969, 0.8308]], "relaxed_in": "r²SCAN+U (U = 1.7 eV on Mn)", "starting_structure": "a calculated one from the Alexandria database"}, "ground_state": {"method": "r²SCAN+U", "program": "dft", "energy_above_hull_meV_per_atom": 6, "magnetic_order": "antiferromagnetic"}, "notes_on_the_results": {"notes": ["The optical frequencies at Γ are without the shift of the longitudinal modes, which takes none above the highest.", "The zone's boundary is listed only where a wave doubles the cell. The softest mode there has 61% of its kinetic energy on O, 28% on Mn and 11% on Si. O moves furthest.", "The forces are those of its calculated antiferromagnetic order at 0 K.", "The remaining notes are on the crystal's structure and ground state.", "The crystal lies 6 meV per atom above another structure of this formula, a measured one (COD 1544673) in space group P-1."]}, "run_times": {"this_property": ["r²SCAN+U single point, 140 runs (spin-polarised): from 31 s (40 atoms, 32 k-points) to 1.9 min (80 atoms, 16 k-points) on 16 vCPUs, summing to 2.6 h.", "PBEsol+U single point (40 atoms, 24 k-points, spin-polarised): 41 s on 4 vCPUs (AMD EPYC).", "PBEsol+U single point (40 atoms, 90 k-points, spin-polarised): 39 s on 16 vCPUs (AMD EPYC).", "PBEsol+U relaxation (40 atoms, 24 k-points, spin-polarised, 7 steps): 36 s on 16 vCPUs (AMD EPYC).", "PBEsol+U single point with band energies, 2 runs (40 atoms, 90 k-points, spin-polarised): 47 s (bands at 10 k-points) and 68 s (bands at 36 k-points) on 16 vCPUs (AMD EPYC).", "PBEsol+U DFPT permittivity and Born charges with their ground state (40 atoms, 45 k-points, 96-point k-mesh for the field's response in a reduced basis, spin-polarised): 10 min on 16 vCPUs (AMD EPYC).", "phonopy, phonon spectrum and thermal properties from given force constants (40 atoms): 17 s on 4 vCPUs (Intel Xeon).", "phonopy, phonon density of states from given force constants (40 atoms): 3 s on 4 vCPUs (Intel Xeon).", "phonopy, phonon dispersion from given force constants (40 atoms): 2 s on 4 vCPUs (Intel Xeon).", "Together these used 46 vCPU-hours."]}}